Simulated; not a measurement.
{"what": "Decomposition of PtCl2 in the gas", "formula": "PtCl2", "about": "The first step by which one uncharged molecule falls into two, in the gas, which competes with atomic layer deposition. Routes of several steps, chains of radicals, reactions between molecules and those on surfaces weren't searched, and any of them can be far faster. The molecule is a precursor, a co-reactant or a possible by-product of a cycle that deposits a conductor, and may never have been made. Formulas show which atoms are joined, and no multiple bonds.", "method": {"program": "The DFT code, in Gaussian basis sets, with all electrons and scalar relativity (X2C), but for the values that are marked as in plane waves.", "search": "The learned potential OrbMol-v2 searched each species' shapes, conformers and spins. It also ranked the breaking of every bond outside a ring, and the usual eliminations, in which an atom or group moves through a ring of up to six to another that then leaves. It sought the saddles of up to six with low products. DFT followed the loss of each ligand from a metal, and what the potential found likeliest of the rest. Retro-ene steps, those that break two bonds of a ring, and most within one alkyl group weren't searched.", "structures": "The lowest few forms of each low spin, and the saddles, were relaxed in PBE0-D3(BJ), which also gave the harmonic vibrations. That used x2c-TZVPPall on C and H, and the energies' basis on other atoms.", "energies": "Single points on those structures, each with a search for lower electronic states, in x2c-TZVPPall (quadruple zeta from K on) with added diffuse functions, and with no counterpoise correction. Open shells are unrestricted, and so is a singlet where that lowers it. Each species has the spin that is lowest in ωB97M-V, which is the main method, and a saddle has the molecule's. ωB97M(2) is a double hybrid, which can fail badly for a partly filled d shell.", "CCSD(T)": "On restricted Hartree–Fock orbitals, in x2c-TZVPPall, plus MP2's change on going to x2c-QZVPPall with added diffuse functions. Hf to Hg instead have cc-pwCVTZ-PP and cc-pwCVQZ-PP, with core potentials. The valence is correlated, with any shells just under it. It isn't extrapolated to a complete basis.", "plane_waves": "Four functionals that are used on metals' surfaces are shown for comparison, and enter no rate. They are PAW single points on the same structures and spins, with 10 Å or more between periodic images, and cutoffs centred on 510 or 570 eV. RPBE has no dispersion, and optB88-vdW is close kin to rev-vdW-DF2, so their agreement shows little.", "thermal_terms": "An ideal gas of rigid rotors with unscaled harmonic vibrations, in one conformer. The entropy of modes under about 100 cm⁻¹ is damped by Grimme's formula. All the methods share these terms, and the spin–orbit shift.", "charges_and_bond_orders": "Intrinsic charges come from the DFT code's own form of intrinsic atomic orbitals, and bond orders are Wiberg–Mayer indices in similar orbitals.", "rates": "A channel with a saddle has transition-state theory's rate, with no tunnelling. One without is a rough ceiling, as no path was calculated: the equilibrium constant, times the rate at which its products would rejoin at every collision of hard spheres 5 Å across. That ceiling and kT/h cap every channel. A barrier to rejoining, a change of spin or the need to line up can make the real rate lower by powers of ten. Each is then slowed to 100 Pa of N2 by Lindemann and Hinshelwood's formula, with strong collisions and harmonic states. They're forward rates alone, and an error of 10 kJ/mol changes one 8-fold at 300 °C. The shared entropies' error can be tenfold too, and isn't in the spread."}, "check_against_measurements": "On 30 measured transition metals' bond enthalpies (nearly all to F, Cl or methyl, and none of them to Zr or Hf), ωB97M-V is off by a mean of 18 kJ/mol (4.8%), and passes the marks that were set beforehand. Those had too few cases like this molecule's fastest channel to check it. Against 5 measured rates of silanes' and aluminium alkyls' eliminations at high pressure, the rates were off by a mean factor of 18.1 in ωB97M-V, 19.8 in PBE0-D3(BJ) and 86.0 in r²SCAN-D4. As free-energy barriers, in ωB97M-V, 8 differences between them of over 0.2 eV (0.68 on average) were 29% off, and 100% had the right sign. So ωB97M-V missed our pass mark (tenfold, with differences under 50% off and 85% right in sign). No transition metal's rate was checked, nor the slowing at low pressure.", "searched": {"starts_of_the_molecule": 18, "channels_ranked_by_the_learned_potential": 2, "saddles_sought": 0, "saddles_that_it_found": 0}, "doubts": ["PtCl has a degenerate ground state, whose spin–orbit lowering (about 22 kJ/mol to first order) is treated only roughly, and may be off by half or more. Every method shares that error.", "Some of these results are doubtful; see the notes after them."], "channels": [{"reaction": "PtCl2 → PtCl + Cl", "how": "a ligand leaves the metal", "products_less_the_molecule": {"enthalpy_at_298_K_kJ_per_mol": {"ωB97M-V": 326.2, "PBE0-D3(BJ)": 350.8, "r²SCAN-D4": 380.1, "ωB97M(2)": 338.6, "CCSD(T)": 331.6}, "agreement": "They agree on its sign, and span 54 kJ/mol, or 17% of ωB97M-V's.", "the_same_in_plane_waves": {"rev-vdW-DF2": 370.1, "r²SCAN+rVV10": 380.5, "optB88-vdW": 362.5, "RPBE": 340.9}, "spin–orbit_shift_within_those_kJ_per_mol (self-consistent two-component PBE0's)": -13.7, "PBE0-D3(BJ)_entropy_at_298_K_and_1_bar_J_per_mol_K": 136}, "ceiling_on_the_forward_rate_at_300_°C": {"log10_per_s_in_100_Pa_of_N2": {"ωB97M-V": -18.5, "PBE0-D3(BJ)": -20.7, "r²SCAN-D4": -23.2, "ωB97M(2)": -19.6, "CCSD(T)": -19.0}, "in_ωB97M-V": {"at_high_pressure": {"log10_per_s": -12.7, "Arrhenius_energy_kJ_per_mol": 325, "log10_of_the_prefactor_per_s": 17.0}, "log10_of_the_share_of_10_Pa_of_this_reactant_that_this_step_alone_would_split_at_equilibrium": -9.2}}}], "these_channels_together": {"conditions": "10 Pa of the vapour in 100 Pa of N2. In ωB97M-V at 300 °C the fastest is PtCl2 → PtCl + Cl, which has only a ceiling. It's for single molecules, with no oligomer counted.", "fastest_of_them_at_300_°C": "the same in every method", "log10_of_the_ceiling_on_the_forward_rate_per_s": {"100 °C": {"ωB97M-V": -34.0, "PBE0-D3(BJ)": -37.3, "r²SCAN-D4": -41.3, "ωB97M(2)": -35.7, "CCSD(T)": -34.7}, "200 °C": {"ωB97M-V": -24.6, "PBE0-D3(BJ)": -27.2, "r²SCAN-D4": -30.3, "ωB97M(2)": -25.9, "CCSD(T)": -25.2}, "300 °C": {"ωB97M-V": -18.5, "PBE0-D3(BJ)": -20.7, "r²SCAN-D4": -23.2, "ωB97M(2)": -19.6, "CCSD(T)": -19.0}, "400 °C": {"ωB97M-V": -14.3, "PBE0-D3(BJ)": -16.1, "r²SCAN-D4": -18.3, "ωB97M(2)": -15.2, "CCSD(T)": -14.7}}, "spread_across_methods_in_powers_of_ten": {"100 °C": 7.4, "200 °C": 5.8, "300 °C": 4.7, "400 °C": 4.0}, "°C_at_which_the_ceiling_on_the_forward_rate_reaches_0.01_per_s": {"ωB97M-V": "over 800", "PBE0-D3(BJ)": "over 800", "r²SCAN-D4": "over 800", "ωB97M(2)": "over 800", "CCSD(T)": "over 800"}, "°C_at_which_PtCl2 → PtCl + Cl_alone_would_split_1%_of_10_Pa_of_its_reactant_at_equilibrium": {"ωB97M-V": "over 800", "PBE0-D3(BJ)": "over 800", "r²SCAN-D4": "over 800", "ωB97M(2)": "over 800", "CCSD(T)": "over 800"}}, "species": [{"species": "PtCl2", "spin_in_ωB97M-V": "triplet", "spins_relaxed_in_DFT": ["singlet", "triplet"], "other_low_spins'_electronic_energies_over_it_kJ_per_mol": {"broken-symmetry singlet": {"ωB97M-V": 27.5, "PBE0-D3(BJ)": 25.1, "r²SCAN-D4": 24.1, "ωB97M(2)": 26.7}}, "in_PBE0-D3(BJ)": {"ligands": [{"ligand": "Cl", "count": 2, "distances_Å": {"Pt–Cl": [2.145]}, "summed_bond_order": 0.94, "intrinsic_charge_e": -0.28}], "centre's_charge_e": {"intrinsic": 0.55, "Bader": 0.61}, "dipole_moment_D": 0.0, "highest_filled_level_eV": -8.42, "orbital_gap_eV": 3.24, "zero_point_energy_kJ_per_mol": 6.0, "entropy_at_298_K_J_per_mol_K": 286, "atoms_Å": "Pt 0.000 0.000 0.000; Cl 0.312 1.883 0.978; Cl -0.312 -1.883 -0.979"}}, {"species": "PtCl", "spin_in_ωB97M-V": "doublet", "spins_relaxed_in_DFT": ["doublet", "quartet"], "in_PBE0-D3(BJ)": {"ligands": [{"ligand": "Cl", "count": 1, "distances_Å": {"Pt–Cl": [2.141]}, "summed_bond_order": 1.13, "intrinsic_charge_e": -0.27}], "centre's_charge_e": {"intrinsic": 0.27, "Bader": 0.3}, "atoms_Å": "Pt 0.000 0.000 0.000; Cl 0.102 1.864 1.048"}}, {"species": "Cl", "spin_in_ωB97M-V": "doublet"}], "relaxed_again_in_plane_waves": {"method": "From the same search, relaxed in rev-vdW-DF2 with the spin held, and with vibrations by finite differences. Its entropy is harmonic, at 1 bar, with softer modes raised to 50 cm⁻¹.", "species": [{"species": "PtCl2", "in_rev-vdW-DF2": {"spin": "triplet", "entropy_at_298_K_J_per_mol_K": 299, "wavenumbers_cm⁻¹_(imaginary_as_negative)": "83 84 397 418"}, "other_low_spins'_electronic_energies_over_it_kJ_per_mol": {"singlet": {"rev-vdW-DF2": 18.8, "r²SCAN+rVV10": 23.6, "optB88-vdW": 18.5, "RPBE": 19.4}}, "the_singlet_was_relaxed_as_a_closed_shell_and_its_energy_has_opposed_spins_in": ["rev-vdW-DF2", "r²SCAN+rVV10", "optB88-vdW", "RPBE"]}]}, "notes_on_the_results": {"doubts": ["The DFT code warned of PtCl2 in CCSD(T) (reference not lowest), so that method's value is less sure.", "PtCl2 has a degenerate ground state, whose spin–orbit lowering (about 8 kJ/mol to first order) is treated only roughly, and may be off by half or more. Every method shares that error.", "The DFT code warned of PtCl in ωB97M-V (unstable start), so that method's value is less sure.", "The DFT code warned of PtCl in ωB97M(2) (unstable start), so that method's value is less sure.", "The DFT code warned of PtCl in r²SCAN-D4 (unstable start), so that method's value is less sure.", "The DFT code warned of PtCl in CCSD(T) (reference not lowest), so that method's value is less sure."]}, "run_times": ["search over shapes, conformers and spins, with the learned potential OrbMol-v2, 2 runs (2 to 3 atoms): 15 to 17 s each on 4 vCPUs (AMD EPYC).", "rev-vdW-DF2 relaxations and vibrations in plane waves, in the DFT code (3 atoms): 766 s on 8 vCPUs (AMD EPYC).", "single points in four functionals in plane waves, in the DFT code, 6 runs (1 to 3 atoms): 78 to 451 s each on 8 vCPUs (AMD EPYC).", "PBE0-D3(BJ) relaxations and vibrations, in the DFT code, 3 runs (1 to 3 atoms): 5 to 1,123 s each on 4 vCPUs (AMD EPYC).", "single points in four functionals, with PBE0's charges and bond orders, in the DFT code, 4 runs (1 to 3 atoms): 4 to 278 s each on 4 vCPUs (AMD EPYC).", "survey of the ways to fall apart, with the learned potential OrbMol-v2 (3 atoms): 21 s on 4 vCPUs (AMD EPYC).", "PBE0 single points without and with spin–orbit coupling, in the DFT code, 3 runs (2 to 3 atoms): 3 to 40 s each on 4 vCPUs (AMD EPYC).", "CCSD(T) in a triple-zeta basis, and MP2 in a quadruple-zeta one, in the DFT code, 4 runs (2 to 3 atoms): 45 to 169 s each on 8 vCPUs (AMD EPYC, Intel Xeon).", "CCSD(T) in a triple-zeta basis, and MP2 in a quadruple-zeta one, in the DFT code (1 atoms): 3 s on 4 vCPUs (AMD EPYC)."]}